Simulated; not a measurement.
{"material": "amorphous SiO₂/largely crystalline HfO₂ with an oxide layer of 50% Nd and 50% P", "family": "dipole layers between amorphous silica and largely crystalline hafnia", "design": {"dopant": "Nd", "codopant": "P", "share": 50}, "added_cations_1e14_per_cm2": {"Nd": 3.63, "P": 3.63}, "method": "Learned potentials made this structure. NEP89 quenched the two films, and PET-MAD relaxed them, and then, with every mass set to 25 u, melted the middle of the stack at 5000 K, held it at 3200 K for 4.5 ps, cooled it to 1400 K in 9 ps and then to 100 K, and relaxed it. r²SCAN in our DFT code at 500 eV (PAW, Γ point, dipole correction) then relaxed it for up to 12 steps, towards 0.12 eV/Å. Atoms tagged 0 stayed where the potentials put them, and those tagged 2 moved as one body. The undoped stacks' and crystalline oxides' values were calculated beforehand in our DFT code, with the same PAW files. A threshold shift is the vacuum step of a blank, which is the same stack with a layer of HfO₂, less this stack's. The learned potential is poor for open 4f shells, so it melted La in place of Nd, and only the DFT relaxation tells the two apart. There Nd is trivalent, with its 4f electrons held in the core, so their levels are left out of the gap. In trials with P alone, no chain of bonds joined the silica to the hafnia in 3 of 16 cells. The shift of such a cell is that of two separate faces with the oxide between them, and not of a bonded gate stack.", "check_against_measurements": "This method missed its check: for six elements, differences between mean shifts were 0.32 V off, where 0.25 was allowed and predicting no change gives 0.44. That supports a large change's direction, and not its size. The other quantities are unchecked. No measured shift was compared for Nd. No measured shift was compared for P.", "limits": "There is no silicon channel, gate metal or fixed charge, and the layer was put at the interface by hand. The potentials have no explicit long-range electrostatics. PET-MAD's energies favour large dipoles more than r²SCAN's do, so it probably exaggerates differences between layers. The slab's free faces can set its gap. The melt's height is fixed by an assumed volume for each oxide, which the added thickness mostly repeats.", "note": "This is one small glass. Its step scatters from glass to glass by 0.6 to 1.2 V, depending on the layer, so only the mean of many is a prediction. A state's shares are as our DFT code divides it among the atoms, and another division would give other shares.", "caution": "Some of these results are doubtful; see the notes after them.", "zero_of_the_shifts": "The blank only adds HfO₂ to HfO₂, which should shift nothing, yet its vacuum step lies 0.26 ± 0.05 V from that of the stack with no layer, for an unknown cause. So the zero of these shifts is unsure by about that much, and those from the blank were mostly more negative than the measured ones.", "threshold_shift_of_all_cells_V": {"mean": -0.519, "standard_error": 0.081, "cells": 128, "mean_from_the_stack_with_no_layer": -0.254}, "r2SCAN": {"vacuum_step_hafnia_less_silica_eV": -2.635, "slab_gap_eV": 3.439, "highest_filled_state_shares": {"Si": 0.04, "O": 0.95, "Hf": 0.0, "P": 0.0, "Nd": 0.01}, "lowest_empty_state_shares": {"Si": 0.0, "O": 0.4, "Hf": 0.6, "P": 0.0, "Nd": 0.0}, "threshold_shift_V": 0.84, "largest_force_left_eV_per_angstrom": 0.385, "dopants": {"Nd": {"effective_coordination_number": 5.28, "oxygen_bond_angstrom": 2.382, "share_of_its_oxygens_on_Si": 0.29, "share_of_its_oxygens_on_Hf": 0.43}, "P": {"effective_coordination_number": 3.85, "oxygen_bond_angstrom": 1.541, "share_of_its_oxygens_on_Si": 0.0, "share_of_its_oxygens_on_Hf": 0.62}}, "Si_O_Si_bridges": 45, "oxygens_on_one_Si": 6, "O_O_bonds": 0}, "structure_from_the_learned_potentials": {"cell_angstrom": [10.5, 10.5, 30.0], "elements": "Si O O Si O O Si O O O O O O O O O O O Si Si O Si O O O O Si Si O O Si O O Si Si O Si O Si Si O O O O Si Si O O O O O O O Si Si O O O Si Si Si O O Si O O O Si O O O Si O O O O Hf O O O O Hf O O O O Hf O O O O O O Hf O Hf O O Hf O O O O Hf Hf Hf Hf Hf O Hf Hf Hf Hf O Hf Hf Hf O Hf O O O O Hf O Hf O O O O O O O O O O Hf O O Hf O Hf O O O O O P O O O O O Nd Nd Nd O O O O P Nd O P O P O O", "tags": "001001101000110110010000100110111011001001111000011011011100100101110101111211211112112222121222212212221121211121221122111221112212122211222112111111111111111111111111", "positions_angstrom": [[9.808, 4.388, 6.136], [6.827, 3.411, 7.929], [3.26, 2.991, 13.125], [0.954, 9.727, 6.583], [6.502, 7.398, 5.587], [6.609, 4.21, 10.522], [2.932, 4.465, 9.313], [2.878, 5.903, 8.491], [8.667, 7.702, 9.861], [0.759, 0.532, 5.597], [5.803, 4.938, 6.139], [9.678, 7.114, 7.591], [2.605, 5.163, 17.189], [3.881, 10.079, 11.393], [9.866, 4.404, 7.75], [4.588, 6.633, 10.233], [10.45, 7.688, 11.81], [4.779, 7.23, 7.424], [6.358, 0.833, 6.571], [9.454, 6.761, 10.933], [8.28, 4.0, 5.741], [10.03, 7.358, 6.028], [0.396, 3.266, 5.643], [7.738, 0.859, 7.47], [6.177, 1.752, 9.784], [0.888, 8.255, 5.902], [6.811, 3.658, 6.333], [2.814, 4.428, 12.562], [1.428, 9.562, 10.6], [4.859, 0.7, 7.287], [10.464, 4.203, 9.227], [0.036, 2.09, 12.546], [8.827, 3.889, 12.261], [3.263, 0.778, 7.721], [5.919, 3.312, 9.288], [3.917, 5.686, 12.858], [3.914, 7.117, 8.767], [10.159, 9.804, 7.605], [5.274, 9.643, 12.166], [6.037, 6.415, 6.782], [4.265, 3.652, 8.748], [8.044, 1.573, 11.653], [6.516, 9.994, 11.142], [1.506, 3.796, 8.959], [4.056, 6.942, 11.778], [0.844, 1.93, 6.448], [7.196, 6.24, 7.941], [6.655, 10.052, 5.59], [10.175, 5.834, 5.461], [9.774, 2.955, 10.04], [2.886, 4.505, 10.923], [2.39, 1.992, 7.011], [2.552, 7.525, 11.703], [2.938, 9.834, 10.092], [7.415, 8.677, 5.984], [5.132, 8.015, 12.396], [10.232, 5.549, 10.134], [3.1, 0.756, 9.318], [9.21, 0.554, 8.117], [8.287, 7.394, 8.359], [9.341, 2.511, 11.532], [6.299, 2.237, 5.726], [8.869, 8.301, 5.34], [1.326, 8.598, 11.955], [10.222, 1.77, 7.647], [6.518, 4.752, 13.202], [5.174, 10.493, 13.51], [7.415, 4.745, 11.903], [7.6, 8.695, 7.626], [8.652, 0.323, 9.628], [2.43, 9.941, 7.251], [7.294, 0.753, 10.477], [9.966, 2.744, 20.316], [8.038, 0.375, 18.916], [6.142, 5.75, 20.786], [6.262, 9.074, 24.649], [6.365, 4.283, 18.988], [2.85, 0.225, 20.991], [2.764, 9.077, 24.651], [4.533, 3.38, 19.085], [9.907, 7.833, 19.938], [10.438, 3.476, 13.946], [8.047, 5.605, 18.981], [4.509, 6.672, 22.646], [4.205, 5.99, 18.74], [10.111, 3.846, 17.236], [4.507, 2.674, 24.223], [9.761, 6.635, 24.608], [1.011, 9.396, 22.838], [2.761, 3.822, 24.66], [10.148, 1.363, 17.088], [6.258, 1.381, 24.594], [7.963, 3.008, 18.796], [2.761, 0.011, 23.117], [1.003, 1.426, 22.638], [6.263, 0.012, 23.121], [4.507, 1.421, 22.637], [4.697, 8.592, 19.447], [9.762, 0.016, 23.124], [9.762, 9.079, 24.655], [9.727, 5.48, 21.059], [4.512, 9.394, 22.832], [8.011, 1.425, 22.641], [4.513, 7.928, 24.227], [1.012, 1.349, 20.536], [8.075, 1.641, 20.47], [1.008, 2.674, 24.228], [2.712, 4.204, 19.104], [6.256, 3.822, 24.65], [0.97, 6.748, 20.553], [8.142, 6.867, 20.549], [9.619, 4.336, 19.15], [8.014, 7.928, 24.228], [7.052, 8.422, 20.49], [6.259, 5.262, 23.127], [2.76, 5.263, 23.133], [4.395, 6.934, 20.582], [6.357, 2.9, 20.685], [1.012, 7.93, 24.233], [9.759, 1.383, 24.598], [6.329, 4.191, 16.998], [1.151, 10.471, 19.052], [3.403, 9.816, 17.131], [9.761, 5.265, 23.134], [8.014, 6.674, 22.645], [2.872, 9.468, 19.183], [9.742, 0.344, 21.05], [6.137, 0.408, 20.816], [8.012, 4.148, 22.84], [8.015, 9.397, 22.835], [2.874, 5.486, 20.926], [2.761, 6.635, 24.604], [2.536, 8.026, 20.649], [2.757, 1.38, 24.588], [1.01, 4.149, 22.846], [6.264, 6.632, 24.598], [6.402, 9.646, 19.099], [9.304, 7.887, 16.5], [4.506, 4.145, 22.835], [8.009, 2.676, 24.227], [9.758, 3.825, 24.66], [4.532, 1.884, 20.565], [2.557, 2.76, 20.575], [1.007, 6.676, 22.65], [8.167, 6.182, 11.731], [1.322, 4.749, 13.175], [8.086, 9.971, 16.007], [4.284, 0.571, 17.224], [7.053, 7.64, 15.303], [3.933, 1.598, 16.198], [1.605, 2.663, 18.079], [7.252, 8.399, 17.729], [1.594, 9.531, 13.223], [9.809, 9.537, 18.067], [3.065, 0.822, 13.822], [5.849, 5.643, 15.116], [4.031, 0.816, 18.823], [2.347, 7.578, 18.068], [1.071, 2.718, 15.522], [5.805, 0.317, 17.301], [3.292, 6.506, 17.462], [7.718, 1.978, 16.453], [4.191, 6.946, 16.355], [7.893, 8.456, 16.258], [8.784, 3.162, 14.933], [0.522, 2.617, 16.967], [3.436, 8.606, 9.158], [0.925, 5.267, 19.207]]}, "structure_after_r2SCAN": {"cell_angstrom": [10.5, 10.5, 30.0], "elements": "Si O O Si O O Si O O O O O O O O O O O Si Si O Si O O O O Si Si O O Si O O Si Si O Si O Si Si O O O O Si Si O O O O O O O Si Si O O O Si Si Si O O Si O O O Si O O O Si O O O O Hf O O O O Hf O O O O Hf O O O O O O Hf O Hf O O Hf O O O O Hf Hf Hf Hf Hf O Hf Hf Hf Hf O Hf Hf Hf O Hf O O O O Hf O Hf O O O O O O O O O O Hf O O Hf O Hf O O O O O P O O O O O Nd Nd Nd O O O O P Nd O P O P O O", "tags": "001001101000110110010000100110111011001001111000011011011100100101110101111211211112112222121222212212221121211121221122111221112212122211222112111111111111111111111111", "positions_angstrom": [[9.808, 4.388, 6.136], [6.827, 3.411, 7.929], [3.312, 2.953, 12.982], [0.954, 9.727, 6.583], [6.502, 7.398, 5.587], [6.653, 4.198, 10.449], [2.926, 4.458, 9.278], [2.878, 5.903, 8.491], [8.677, 7.71, 9.857], [0.759, 0.532, 5.597], [5.803, 4.938, 6.139], [9.678, 7.114, 7.591], [2.552, 5.071, 16.589], [3.861, 10.071, 11.401], [9.866, 4.404, 7.75], [4.6, 6.636, 10.217], [10.445, 7.656, 11.808], [4.779, 7.23, 7.424], [6.358, 0.833, 6.571], [9.461, 6.745, 10.906], [8.28, 4.0, 5.741], [10.03, 7.358, 6.028], [0.396, 3.266, 5.643], [7.738, 0.859, 7.47], [6.159, 1.736, 9.774], [0.888, 8.255, 5.902], [6.811, 3.658, 6.333], [2.832, 4.392, 12.492], [1.428, 9.518, 10.579], [4.859, 0.7, 7.287], [10.47, 4.194, 9.205], [0.128, 2.047, 12.33], [8.917, 3.875, 12.152], [3.263, 0.778, 7.721], [5.912, 3.295, 9.267], [3.944, 5.652, 12.813], [3.914, 7.117, 8.767], [10.159, 9.804, 7.605], [5.274, 9.617, 12.15], [6.037, 6.415, 6.782], [4.265, 3.652, 8.748], [8.039, 1.571, 11.628], [6.5, 9.974, 11.119], [1.508, 3.766, 8.948], [4.048, 6.93, 11.744], [0.844, 1.93, 6.448], [7.196, 6.24, 7.941], [6.655, 10.052, 5.59], [10.175, 5.834, 5.461], [9.72, 2.933, 9.929], [2.876, 4.552, 10.877], [2.39, 1.992, 7.011], [2.543, 7.494, 11.701], [2.93, 9.827, 10.08], [7.415, 8.677, 5.984], [5.119, 7.991, 12.381], [10.252, 5.534, 10.121], [3.082, 0.753, 9.318], [9.21, 0.554, 8.117], [8.287, 7.394, 8.359], [9.356, 2.468, 11.42], [6.299, 2.237, 5.726], [8.869, 8.301, 5.34], [1.312, 8.565, 11.944], [10.222, 1.77, 7.647], [6.567, 4.612, 13.084], [5.185, 10.461, 13.491], [7.469, 4.691, 11.815], [7.6, 8.695, 7.626], [8.639, 0.307, 9.623], [2.43, 9.941, 7.251], [7.274, 0.738, 10.462], [9.976, 2.727, 19.666], [7.957, 0.295, 18.228], [6.179, 5.527, 20.076], [6.307, 9.012, 23.9], [6.41, 4.156, 18.332], [2.917, 0.186, 20.249], [2.809, 9.015, 23.902], [4.552, 3.272, 18.422], [9.914, 7.854, 19.354], [10.488, 3.366, 13.777], [8.071, 5.515, 18.273], [4.554, 6.609, 21.898], [4.149, 5.944, 18.078], [10.351, 3.766, 16.562], [4.552, 2.612, 23.474], [9.805, 6.573, 23.859], [1.056, 9.334, 22.089], [2.806, 3.76, 23.912], [10.057, 1.267, 16.746], [6.303, 1.319, 23.845], [8.029, 2.916, 18.052], [2.806, -0.051, 22.369], [1.048, 1.364, 21.889], [6.308, -0.05, 22.372], [4.552, 1.359, 21.888], [4.68, 8.416, 18.416], [9.807, -0.046, 22.375], [9.807, 9.017, 23.907], [9.69, 5.475, 20.302], [4.557, 9.332, 22.083], [8.056, 1.363, 21.893], [4.557, 7.866, 23.479], [1.074, 1.366, 19.768], [8.152, 1.584, 19.749], [1.053, 2.612, 23.479], [2.78, 4.179, 18.553], [6.3, 3.76, 23.902], [1.07, 6.739, 19.81], [8.149, 6.877, 19.755], [9.65, 4.287, 18.442], [8.058, 7.866, 23.479], [6.541, 8.073, 20.022], [6.304, 5.2, 22.378], [2.804, 5.201, 22.384], [4.625, 6.955, 19.85], [6.417, 2.729, 19.972], [1.056, 7.868, 23.484], [9.804, 1.321, 23.85], [6.209, 4.147, 16.409], [1.213, 10.377, 18.39], [3.278, 9.882, 16.434], [9.806, 5.203, 22.385], [8.059, 6.612, 21.897], [2.903, 9.394, 18.559], [9.798, 0.281, 20.267], [6.203, 0.232, 20.205], [8.056, 4.086, 22.092], [8.06, 9.334, 22.086], [2.92, 5.444, 20.24], [2.806, 6.573, 23.855], [2.696, 7.994, 20.039], [2.802, 1.318, 23.84], [1.055, 4.087, 22.097], [6.309, 6.57, 23.85], [6.347, 9.529, 18.545], [9.487, 7.564, 16.195], [4.551, 4.083, 22.087], [8.054, 2.614, 23.479], [9.803, 3.763, 23.911], [4.567, 1.807, 19.874], [2.66, 2.712, 20.009], [1.052, 6.614, 21.901], [8.169, 6.152, 11.687], [1.367, 4.712, 13.139], [8.248, 9.602, 15.658], [4.426, 0.368, 16.574], [7.099, 7.291, 15.22], [4.286, 1.574, 15.72], [1.58, 2.444, 17.71], [7.579, 8.166, 17.593], [1.555, 9.514, 13.195], [9.837, 9.48, 17.591], [3.035, 0.799, 13.628], [5.594, 5.586, 14.767], [4.351, 0.584, 18.198], [2.15, 7.45, 17.599], [1.222, 2.263, 15.128], [5.845, -0.215, 16.565], [3.138, 6.458, 16.876], [7.671, 1.55, 15.921], [3.916, 7.045, 15.764], [8.075, 8.098, 16.007], [8.839, 2.755, 14.607], [0.568, 2.392, 16.519], [3.458, 8.612, 9.154], [0.957, 5.161, 18.602]]}, "notes_on_the_results": {"known_limit": "Where our DFT code holds a lanthanide's 4f shell in the core, it uses pslibrary's PAW files with an added f projector. That projector was set by agreement with VASP, so a repeat in VASP isn't wholly independent. "}, "run_times": ["melt and quench of 2 cells with the learned potential PET-MAD, 64 runs (168 atoms): 2,090 to 5,038 s each on 4 vCPUs (AMD EPYC, Intel Xeon).", "r²SCAN relaxation in our DFT code, 128 runs (168 atoms): 156 to 801 s each on 16 vCPUs (AMD EPYC, Intel Xeon).", "HSE06 single point in our DFT code, 4 runs (168 atoms): 459 to 855 s each on 16 vCPUs (AMD EPYC, Intel Xeon)."]}